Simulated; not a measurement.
{"formula": "LaTiSb3", "space_group": "Pbcm", "property": "orbital make-up of the electronic states", "method": {"name": "r²SCAN+rVV10, with Löwdin's projections of the states", "program": "our DFT code", "known_error": "In our tests on 61 crystals, our DFT code and VASP agreed within 0.05 eV on a centre and 1 point on a share nine times in ten, but another choice of orbitals often changes a share by 10 to 60% of itself, and typically moves a centre by 0.1 eV, or by 0.3 for an early metal's d and 0.7 for a metal's p."}, "notes": ["Our DFT code projects the states on free atoms' orbitals, made orthogonal by Löwdin's method, and our own script averages over energy, so counts and shares are approximate.", "A shell's centre is the mean energy of the middle 80% of its filled states, over all its element's atoms, and its marks are the means around their 10% and 90% points. Its count includes its share of the bonds, so a formally empty shell has one too.", "Energies are from the Fermi level, and states are counted down to −12 eV, or −17 for La 5d, Ti 3d, Sb 5s and Sb 5p. A shell may have gaps between its marks, so its centre is a mean and needn't be a level. Weight in a distant band can pull a mark far out, and the centre too.", "Densities of states are of both spins, and are converged to about 5%, except beside narrow peaks and in dips. Those at the Fermi level are averaged over about 0.1 eV, so beside a steep edge they take in its tail.", "The rest of the states lies in shells that aren't named, such as most elements' outer s, or in no orbital, as between the atoms. Most metals' empty p shells aren't projected on, so their neighbours' counts and shares take in part of that weight.", "The d shell of La is wide enough to take in part of the neighbours' states, so its weight in the filled states and at the Fermi level can be too high.", "The f shell of La is empty in the free atom, so its count is mixed in from other states, and its weight in the filled states and at the Fermi level depends much on the projection.", "These states are calculated without spin–orbit coupling, which would split Sb 5p."], "values": {"filled_shells": {"La 5d": {"electrons_per_atom": 2.2, "centre_eV": null, "lower_mark_eV": null, "upper_mark_eV": -0.7}, "La 4f": {"electrons_per_atom": 0.2, "centre_eV": -1.69, "lower_mark_eV": -5.1, "upper_mark_eV": -0.3}, "Ti 3d": {"electrons_per_atom": 2.9, "centre_eV": -1.69, "lower_mark_eV": -5.0, "upper_mark_eV": -0.3}, "Sb 5s": {"electrons_per_atom": 1.6, "centre_eV": -9.27, "lower_mark_eV": -10.8, "upper_mark_eV": -6.1}, "Sb 5p": {"electrons_per_atom": 3.5, "centre_eV": -2.63, "lower_mark_eV": -5.1, "upper_mark_eV": -1.0}}, "states_at_the_fermi_level_per_eV_per_atom": 0.42, "mean_states_per_eV_per_atom_in_ranges_from_the_fermi_level": {"−1.5 to 0 eV": 0.58, "−0.3 to 0 eV": 0.5, "0 to 0.3 eV": 0.37, "0 to 1.5 eV": 0.73}, "shares_at_the_fermi_level_percent": {"Ti 3d": 38, "Sb 5p": 37, "La 5d": 14, "La 4f": 4, "Sb 5s": 4, "the rest": 3}, "states_at_the_fermi_level_per_eV_per_atom_of_its_element": {"La 5d": 0.28, "La 4f": 0.081, "Ti 3d": 0.8, "Sb 5s": 0.026, "Sb 5p": 0.26}}, "structure": {"cell": {"a": 13.593, "b": 6.316, "c": 6.19}, "sites": [["La", "4d", 0.1872, 0.0074, 0.25], ["Ti", "4c", 0.5853, 0.25, 0], ["Sb", "4c", 0.9981, 0.25, 0], ["Sb", "4d", 0.2801, 0.5111, 0.25], ["Sb", "4d", 0.4287, 0.1083, 0.25]], "relaxed_in": "r²SCAN+rVV10", "starting_structure": "a calculated one from the Alexandria database"}, "ground_state": {"method": "r²SCAN+rVV10", "program": "our DFT code", "energy_above_hull_meV_per_atom": 6, "magnetic_order": "none"}, "notes_on_the_results": {"notes": ["Part of La 5d lies far down, among the s bands, which pull its lower mark down to −8.3 eV, and can pull its centre too, which comes out at −2.64 eV, so neither is given as a value.", "Within 1.5 eV of the Fermi level the density of states, per eV and atom and averaged over about 0.1 eV, is highest (1.23) at +1.30 eV. Within 1.5 eV of the Fermi level it is lowest (0.33) at +0.30 eV."]}, "run_times": {"this_property": ["Our DFT code, r²SCAN+rVV10 single point with density of states (20 atoms, 108 k-points, 605-point k-mesh for the density of states): 73 s on 16 vCPUs (AMD EPYC)."]}}